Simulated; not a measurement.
{"formula": "LuCu3Fe4O12", "space_group": "Im-3", "property": "phonon spectrum", "method": {"name": "harmonic phonons by finite displacements in r²SCAN+U", "program": "Our DFT code for the forces and phonopy 4.13 for the interpolation, with our own scripts for the force constants and sums", "known_error": "In our tests of r²SCAN, 11 of 136 crystals with a measured structure had an imaginary mode, and in 7 crystals whose lowest mode was at 20i to 73i cm⁻¹, VASP's lay within 9 cm⁻¹ of it."}, "notes": ["The force constants are from frozen waves at 3 distinct wavevectors, on a superlattice that is at least 12 Å across.", "The LO–TO splitting is from Born charges and ε∞ found by perturbation theory in our DFT code with PBEsol+U, on the crystal as relaxed in PBEsol+U, with a U of 3.5 eV on Fe, so the longitudinal modes and the highest frequency are less sure than the rest.", "The optical frequencies at Γ are without the shift of the longitudinal modes.", "The zone's boundary is listed only where a wave doubles the cell.", "The dispersion's lines are in the reciprocal axes of the conventional cell, and run from Γ up to the wave that doubles the primitive cell. A point with * is interpolated, which is least sure for the lowest branches, and can make a real mode imaginary. At ζ = 0 the longitudinal modes have their shift for that direction.", "A negative frequency is an imaginary one.", "The remaining notes are on the crystal's structure and ground state.", "The measured crystal that matches it was made under high pressure, and may be only metastable at normal pressure.", "r²SCAN binds monovalent Cu in oxides too weakly against divalent Cu and the metal, by about 0.1 eV for each Cu atom in our test against measurement. So it makes Cu₂O unstable against CuO and Cu, though the real one is stable.", "In our tests on oxides, the gap in r²SCAN with a U missed measured ones by 0.5 eV on average, and was about as often too wide as too narrow.", "r²SCAN+U can choose the wrong magnetic order, or give one to a crystal that really has none."], "caution": "Some of these results are doubtful; see the notes after them.", "structure": {"cell": {"a": 7.351}, "sites": [["Lu", "2a", 0, 0, 0], ["Cu", "6b", 0, 0.5, 0.5], ["Fe", "8c", 0.25, 0.25, 0.25], ["O", "24g", 0, 0.1642, 0.3074]], "relaxed_in": "r²SCAN+U (U = 2.5 eV on Fe)", "starting_structure": "a measured one from the Crystallography Open Database"}, "values": {"has_imaginary_modes": true, "most_imaginary_frequency_cm-1": -17, "most_imaginary_at": "Γ", "highest_frequency_cm-1": 646, "optical_frequencies_at_gamma_cm-1": [-17, -17, -17, 149, 149, 149, 164, 164, 168, 168, 168, 204, 208, 208, 208, 233, 233, 233, 270, 270, 270, 307, 307, 307, 328, 328, 333, 333, 333, 418, 418, 418, 448, 448, 448, 453, 486, 486, 486, 504, 504, 504, 506, 525, 525, 572, 593, 593, 593, 599, 599, 599, 607, 607, 614, 614, 614], "highest_longitudinal_frequency_at_gamma_cm-1": 615, "frequencies_at_zone_boundary_cm-1": {"N": [28, 43, 77, 110, 115, 130, 135, 147, 151, 159, 164, 174, 184, 192, 201, 213, 213, 237, 237, 238, 241, 255, 255, 270, 275, 295, 305, 319, 322, 326, 350, 366, 390, 403, 408, 448, 451, 471, 475, 479, 485, 492, 495, 499, 519, 528, 532, 553, 554, 558, 574, 588, 595, 602, 613, 614, 630, 632, 639, 646], "H": [74, 74, 74, 117, 117, 117, 161, 161, 161, 180, 180, 180, 183, 183, 183, 192, 192, 192, 222, 222, 222, 289, 289, 293, 293, 293, 297, 297, 297, 313, 383, 383, 411, 411, 411, 456, 459, 459, 459, 467, 467, 500, 500, 500, 505, 505, 505, 563, 563, 563, 585, 605, 605, 605, 607, 607, 613, 643, 643, 643]}, "dispersion_cm-1": {"(ζ, 0, 0)": {"ζ = 0": [-17, -17, 0, 0, 0, 38, 149, 149, 151, 164, 164, 168, 168, 168, 204, 208, 208, 208, 233, 233, 236, 270, 270, 291, 307, 307, 309, 328, 328, 333, 333, 339, 418, 418, 424, 448, 448, 448, 453, 486, 486, 486, 504, 504, 506, 525, 525, 572, 572, 593, 593, 599, 599, 599, 601, 607, 607, 614, 614, 615], "ζ = 1/2*": [47, 50, 64, 86, 92, 139, 145, 152, 153, 164, 164, 166, 176, 179, 189, 194, 215, 221, 229, 240, 250, 256, 261, 271, 293, 301, 314, 317, 319, 325, 358, 369, 399, 406, 411, 455, 456, 458, 464, 466, 483, 500, 504, 506, 507, 517, 541, 542, 548, 571, 582, 601, 603, 603, 607, 608, 614, 631, 634, 645], "ζ = 1": [74, 74, 74, 117, 117, 117, 161, 161, 161, 180, 180, 180, 183, 183, 183, 192, 192, 192, 222, 222, 222, 289, 289, 293, 293, 293, 297, 297, 297, 313, 383, 383, 411, 411, 411, 456, 459, 459, 459, 467, 467, 500, 500, 500, 505, 505, 505, 563, 563, 563, 585, 605, 605, 605, 607, 607, 613, 643, 643, 643]}, "(ζ, ζ, 0)": {"ζ = 0": [-17, -17, 0, 0, 0, 38, 149, 149, 151, 164, 164, 168, 168, 168, 204, 208, 208, 208, 233, 233, 236, 270, 270, 291, 307, 307, 309, 328, 328, 333, 333, 339, 418, 418, 424, 448, 448, 448, 453, 486, 486, 486, 504, 504, 506, 525, 525, 572, 572, 593, 593, 599, 599, 599, 601, 607, 607, 614, 614, 615], "ζ = 1/4*": [18, 30, 59, 65, 69, 120, 149, 151, 156, 156, 161, 164, 173, 183, 192, 196, 201, 231, 233, 236, 245, 267, 269, 285, 294, 302, 308, 321, 326, 331, 339, 346, 409, 410, 415, 451, 451, 461, 463, 477, 482, 495, 497, 504, 510, 526, 533, 552, 563, 575, 584, 588, 600, 603, 609, 612, 619, 620, 630, 634], "ζ = 1/2": [28, 43, 77, 110, 115, 130, 135, 147, 151, 159, 164, 174, 184, 192, 201, 213, 213, 237, 237, 238, 241, 255, 255, 270, 275, 295, 305, 319, 322, 326, 350, 366, 390, 403, 408, 448, 451, 471, 475, 479, 485, 492, 495, 499, 519, 528, 532, 553, 554, 558, 574, 588, 595, 602, 613, 614, 630, 632, 639, 646]}, "(ζ, ζ, ζ)": {"ζ = 0": [-17, -17, 0, 0, 0, 38, 149, 149, 151, 164, 164, 168, 168, 168, 204, 208, 208, 208, 233, 233, 236, 270, 270, 291, 307, 307, 309, 328, 328, 333, 333, 339, 418, 418, 424, 448, 448, 448, 453, 486, 486, 486, 504, 504, 506, 525, 525, 572, 572, 593, 593, 599, 599, 599, 601, 607, 607, 614, 614, 615], "ζ = 1/2*": [53, 53, 53, 123, 123, 144, 144, 144, 166, 166, 166, 169, 169, 169, 209, 236, 236, 236, 245, 245, 245, 250, 250, 264, 284, 284, 284, 320, 320, 320, 364, 364, 364, 398, 398, 444, 466, 466, 480, 480, 480, 504, 504, 504, 522, 522, 522, 542, 564, 564, 564, 598, 598, 605, 605, 605, 633, 643, 643, 643], "ζ = 1": [74, 74, 74, 117, 117, 117, 161, 161, 161, 180, 180, 180, 183, 183, 183, 192, 192, 192, 222, 222, 222, 289, 289, 293, 293, 293, 297, 297, 297, 313, 383, 383, 411, 411, 411, 456, 459, 459, 459, 467, 467, 500, 500, 500, 505, 505, 505, 563, 563, 563, 585, 605, 605, 605, 607, 607, 613, 643, 643, 643]}}, "density_of_states": {"bin_width_cm-1": 40, "percent_of_modes": [2, 4, 2, 8, 10, 8, 7, 8, 4, 3, 4, 8, 8, 7, 6, 10, 2], "percent_imaginary": "<0.1"}, "mean_frequency_cm-1": null, "zero_point_energy_meV_per_atom": null, "vibrational_entropy_J_per_K_mol_atoms": null, "isochoric_heat_capacity_J_per_K_mol_atoms": null}, "ground_state": {"method": "r²SCAN+U", "program": "our DFT code", "energy_above_hull_meV_per_atom": 43, "magnetic_order": "antiferromagnetic"}, "notes_on_the_results": {"notes": ["There are imaginary modes at 1 of the 3 wavevectors that were calculated. The lowest calculated mode is 17i cm⁻¹ at Γ. It has 66% of its kinetic energy on Lu, 13% on O, 11% on Fe and 10% on Cu. Lu moves furthest. So the crystal would probably distort at 0 K, unless zero-point motion prevents it. Heat can make such a structure stable, which harmonic phonons can't show.", "The sums over the modes don't count as values, since they need every mode to be real. With every imaginary mode taken as a real one of the same size, the sums over the zone give a mean frequency of 360 cm⁻¹, a zero-point energy of 66.9 meV per atom, and at 298 K an entropy of 19.0 and a heat capacity of 19.0 J/(K·mol of atoms). The lowest gap in the spectrum runs from 424 to 444 cm⁻¹.", "The forces are those of its calculated antiferromagnetic order at 0 K."]}, "run_times": {"this_property": ["Our DFT code, r²SCAN+U single point, 30 runs (spin-polarised): from 22 s (40 atoms, 108 k-points) to 5.8 min (80 atoms, 54 k-points) on 16 vCPUs, summing to 1.9 h.", "Our DFT code, PBEsol+U single point (40 atoms, 3×3×3 k-mesh, spin-polarised): 17 s on 4 vCPUs (AMD EPYC).", "Our DFT code, PBEsol+U single point, 2 runs (40 atoms, spin-polarised): 12 s (5×5×5 k-mesh) and 15 s (128 k-points) on 16 vCPUs (AMD EPYC).", "Our DFT code, PBEsol+U relaxation (40 atoms, 54 k-points, spin-polarised, 5 steps): 19 s on 16 vCPUs (AMD EPYC).", "Our DFT code, PBEsol+U single point with band energies, 2 runs (40 atoms, 5×5×5 k-mesh, spin-polarised): 21 s (bands at 19 k-points) and 31 s (bands at 37 k-points) on 16 vCPUs (AMD EPYC).", "Our DFT code, PBEsol+U DFPT permittivity and Born charges with their ground state (40 atoms, 5×5×5 k-mesh, further k-points of its own for the field's response, spin-polarised): 4.3 min on 16 vCPUs (AMD EPYC).", "phonopy, phonon spectrum and thermal properties from given force constants (20 atoms): 4 s on 4 vCPUs (AMD EPYC).", "phonopy, phonon density of states from given force constants (20 atoms): 3 s on 4 vCPUs (AMD EPYC).", "phonopy, phonon dispersion from given force constants (20 atoms): 2 s on 4 vCPUs (AMD EPYC).", "Together these used 32 vCPU-hours."]}}